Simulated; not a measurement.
{"series": "Binding of L, with a charge of −1, to give La(III) with 2 × L, at a net charge of +1", "what_changes": "the ligand L", "about": "These values are gathered from the members' own records, and the series may have further members that aren't given here. A pair of members is compared in the methods that have both. The methods disagree on it if two put it in opposite orders, each by more than any stated margin, and it's otherwise too close to tell if one is within that margin. Signs are counted likewise. A percentage is null where the mean size is within the margin. Agreement between methods doesn't show that they're right.", "quantities": [{"quantity": "log₁₀ K of binding, with 12 outer waters", "methods_and_checks": ["Single points in def2-TZVPD and SMD water, with any CCSD(T) in a local approximation (DLPNO) and near its basis limit, on B3LYP-D4's structures and vibrations of the lowest forms that a learned potential proposed, at 25 °C. Any CCSD(T) has ωB97M-V's outer waters. All methods share their arrangements, which scatter by about 6 kJ/mol a solute, so small differences between members may be chance. Against 553 binding constants that were measured, or follow from measured constants, ωB97M-V's values with 12 outer waters were 2.5 powers of ten off on average (50% of their mean size), with a mean error of +1.8. The other methods' average misses were: PBE0-D3(BJ) 3.3, r²SCAN-D4 2.9, CCSD(T) 2.5 (on 131). Between like-charged cases that differ only in the ion or the ligand, the 2741 changes were off by 67% of their measured mean size, and 92% of the 1754 of a power of ten or more had the right sign. Within one oxidation state, the 2708 changes were off by 67% of their measured mean size, and 92% of the 1736 of a power of ten or more had the right sign. The check of ωB97M-V, whose marks were 2 powers of ten, 50% and 85%, was missed."], "members": [{"member": "acetate, as C₂H₃O₂⁻", "note": "[La(C₂H₃O₂)(H₂O)₈]²⁺ + C₂H₃O₂⁻ ⇌ [La(C₂H₃O₂)₂(H₂O)₅]⁺ + 3 H₂O.", "ωB97M-V": 3.3, "PBE0-D3(BJ)": 3.4, "r²SCAN-D4": 2.8}, {"member": "chloride, as Cl⁻", "note": "[LaCl(H₂O)₇]²⁺ + Cl⁻ ⇌ [LaCl₂(H₂O)₇]⁺. Its record lists a doubt.", "ωB97M-V": -4.0, "PBE0-D3(BJ)": -4.8, "r²SCAN-D4": -3.9}, {"member": "fluoride, as F⁻", "note": "[LaF(H₂O)₈]²⁺ + F⁻ ⇌ [LaF₂(H₂O)₆]⁺ + 2 H₂O.", "ωB97M-V": 0.2, "PBE0-D3(BJ)": 2.1, "r²SCAN-D4": 0.7}, {"member": "glycinate, as C₂H₄NO₂⁻", "note": "[La(C₂H₄NO₂)(H₂O)₈]²⁺ + C₂H₄NO₂⁻ ⇌ [La(C₂H₄NO₂)₂(H₂O)₅]⁺ + 3 H₂O.", "ωB97M-V": 2.5, "PBE0-D3(BJ)": 4.5, "r²SCAN-D4": 1.5}, {"member": "peroxide, as HO₂⁻", "note": "[La(HO₂)(H₂O)₇]²⁺ + HO₂⁻ ⇌ [La(HO₂)₂(H₂O)₅]⁺ + 2 H₂O.", "ωB97M-V": 1.4, "PBE0-D3(BJ)": 2.9, "r²SCAN-D4": 1.6}, {"member": "phosphate, as H₂PO₄⁻", "note": "[La(H₂PO₄)(H₂O)₈]²⁺ + H₂PO₄⁻ ⇌ [La(H₂PO₄)₂(H₂O)₆]⁺ + 2 H₂O.", "ωB97M-V": 2.4, "PBE0-D3(BJ)": 4.9, "r²SCAN-D4": 2.2}, {"member": "silicate, as H₃SiO₄⁻", "note": "[La(H₃SiO₄)(H₂O)₇]²⁺ + H₃SiO₄⁻ ⇌ [La(H₃SiO₄)₂(H₂O)₆]⁺ + H₂O.", "ωB97M-V": 1.6, "PBE0-D3(BJ)": 1.1, "r²SCAN-D4": 0.7}], "agreement": {"margin": 0.5, "all methods": {"on_each_member's_sign": {"agree": 6, "disagree": 0, "too_close_to_tell": 1}, "on_each_pair's_order": {"agree": 14, "disagree": 3, "too_close_to_tell": 4}}, "PBE0-D3(BJ) against ωB97M-V": {"on_each_member's_sign": {"agree": 6, "disagree": 0, "too_close_to_tell": 1}, "on_each_pair's_order": {"agree": 15, "disagree": 3, "too_close_to_tell": 3}, "mean_difference": 0.957, "mean_absolute_difference_as_percent_of_the_mean_size": 60.4, "mean_absolute_difference_in_changes_between_members_as_percent_of_their_mean_size": 60.7}, "r²SCAN-D4 against ωB97M-V": {"on_each_member's_sign": {"agree": 6, "disagree": 0, "too_close_to_tell": 1}, "on_each_pair's_order": {"agree": 17, "disagree": 0, "too_close_to_tell": 4}, "mean_difference": -0.257, "mean_absolute_difference_as_percent_of_the_mean_size": 22.1, "mean_absolute_difference_in_changes_between_members_as_percent_of_their_mean_size": 26.5}}}, {"quantity": "log₁₀ K of binding, with no outer waters", "methods_and_checks": ["Single points in def2-TZVPD and SMD water, with any CCSD(T) in a local approximation (DLPNO) and near its basis limit, on B3LYP-D4's structures and vibrations of the lowest forms that a learned potential proposed, at 25 °C. Each species' form was chosen by ωB97M-V, allowing for outer waters, and so needn't be its lowest without them, or in another method. Against 553 binding constants that were measured, or follow from measured constants, ωB97M-V's values with no outer waters were 9.3 powers of ten off on average (185% of their mean size), with a mean error of +9.3. The other methods' average misses were: PBE0-D3(BJ) 10.0, r²SCAN-D4 10.1, LC-ωPBE-D3(BJ) 10.4, CCSD(T) 9.1 (on 188). Between like-charged cases that differ only in the ion or the ligand, the 2741 changes were off by 121% of their measured mean size, and 93% of the 1754 of a power of ten or more had the right sign. Within one oxidation state, the 2708 changes were off by 120% of their measured mean size, and 93% of the 1736 of a power of ten or more had the right sign. The check of ωB97M-V, whose marks were 2 powers of ten, 50% and 85%, was missed."], "members": [{"member": "acetate, as C₂H₃O₂⁻", "note": "[La(C₂H₃O₂)(H₂O)₈]²⁺ + C₂H₃O₂⁻ ⇌ [La(C₂H₃O₂)₂(H₂O)₅]⁺ + 3 H₂O.", "ωB97M-V": 7.2, "PBE0-D3(BJ)": 6.5, "r²SCAN-D4": 6.3, "LC-ωPBE-D3(BJ)": 7.8}, {"member": "chloride, as Cl⁻", "note": "[LaCl(H₂O)₇]²⁺ + Cl⁻ ⇌ [LaCl₂(H₂O)₇]⁺. Its record lists a doubt.", "ωB97M-V": 4.1, "PBE0-D3(BJ)": 4.2, "r²SCAN-D4": 5.1, "LC-ωPBE-D3(BJ)": 3.5}, {"member": "fluoride, as F⁻", "note": "[LaF(H₂O)₈]²⁺ + F⁻ ⇌ [LaF₂(H₂O)₆]⁺ + 2 H₂O.", "ωB97M-V": 13.9, "PBE0-D3(BJ)": 14.6, "r²SCAN-D4": 14.4, "LC-ωPBE-D3(BJ)": 14.3}, {"member": "glycinate, as C₂H₄NO₂⁻", "note": "[La(C₂H₄NO₂)(H₂O)₈]²⁺ + C₂H₄NO₂⁻ ⇌ [La(C₂H₄NO₂)₂(H₂O)₅]⁺ + 3 H₂O.", "ωB97M-V": 9.4, "PBE0-D3(BJ)": 9.2, "r²SCAN-D4": 7.8, "LC-ωPBE-D3(BJ)": 11.2}, {"member": "peroxide, as HO₂⁻", "note": "[La(HO₂)(H₂O)₇]²⁺ + HO₂⁻ ⇌ [La(HO₂)₂(H₂O)₅]⁺ + 2 H₂O.", "ωB97M-V": 7.8, "PBE0-D3(BJ)": 8.8, "r²SCAN-D4": 9.3, "LC-ωPBE-D3(BJ)": 8.0}, {"member": "phosphate, as H₂PO₄⁻", "note": "[La(H₂PO₄)(H₂O)₈]²⁺ + H₂PO₄⁻ ⇌ [La(H₂PO₄)₂(H₂O)₇]⁺ + H₂O.", "ωB97M-V": 5.5, "PBE0-D3(BJ)": 6.2, "r²SCAN-D4": 6.3, "LC-ωPBE-D3(BJ)": 5.7}, {"member": "silicate, as H₃SiO₄⁻", "note": "[La(H₃SiO₄)(H₂O)₇]²⁺ + H₃SiO₄⁻ ⇌ [La(H₃SiO₄)₂(H₂O)₆]⁺ + H₂O.", "ωB97M-V": 8.0, "PBE0-D3(BJ)": 8.7, "r²SCAN-D4": 9.0, "LC-ωPBE-D3(BJ)": 8.5}], "agreement": {"margin": 0.5, "all methods": {"on_each_member's_sign": {"agree": 7, "disagree": 0}, "on_each_pair's_order": {"agree": 16, "disagree": 2, "too_close_to_tell": 3}}, "PBE0-D3(BJ) against ωB97M-V": {"on_each_member's_sign": {"agree": 7, "disagree": 0}, "on_each_pair's_order": {"agree": 17, "disagree": 0, "too_close_to_tell": 4}, "mean_difference": 0.329, "mean_absolute_difference_as_percent_of_the_mean_size": 7.3, "mean_absolute_difference_in_changes_between_members_as_percent_of_their_mean_size": 19.7}, "r²SCAN-D4 against ωB97M-V": {"on_each_member's_sign": {"agree": 7, "disagree": 0}, "on_each_pair's_order": {"agree": 17, "disagree": 2, "too_close_to_tell": 2}, "mean_difference": 0.329, "mean_absolute_difference_as_percent_of_the_mean_size": 13.1, "mean_absolute_difference_in_changes_between_members_as_percent_of_their_mean_size": 35.8}, "LC-ωPBE-D3(BJ) against ωB97M-V": {"on_each_member's_sign": {"agree": 7, "disagree": 0}, "on_each_pair's_order": {"agree": 19, "disagree": 0, "too_close_to_tell": 2}, "mean_difference": 0.443, "mean_absolute_difference_as_percent_of_the_mean_size": 7.7, "mean_absolute_difference_in_changes_between_members_as_percent_of_their_mean_size": 21.8}}}, {"quantity": "the product's shortest bond from the centre to that ligand, in Å", "methods_and_checks": ["B3LYP-D4 in C-PCM water, with no outer waters. Each species' form was chosen by ωB97M-V, allowing for outer waters, and so needn't be its lowest without them, or in another method."], "members": [{"member": "acetate, as C₂H₃O₂⁻", "note": "In [La(C₂H₃O₂)₂(H₂O)₅]⁺.", "B3LYP-D4": 2.629}, {"member": "chloride, as Cl⁻", "note": "In [LaCl₂(H₂O)₇]⁺.", "B3LYP-D4": 2.951}, {"member": "fluoride, as F⁻", "note": "In [LaF₂(H₂O)₆]⁺.", "B3LYP-D4": 2.308}, {"member": "glycinate, as C₂H₄NO₂⁻", "note": "In [La(C₂H₄NO₂)₂(H₂O)₅]⁺.", "B3LYP-D4": 2.528}, {"member": "peroxide, as HO₂⁻", "note": "In [La(HO₂)₂(H₂O)₅]⁺.", "B3LYP-D4": 2.426}, {"member": "phosphate, as H₂PO₄⁻", "note": "In [La(H₂PO₄)₂(H₂O)₇]⁺.", "B3LYP-D4": 2.541}, {"member": "silicate, as H₃SiO₄⁻", "note": "In [La(H₃SiO₄)₂(H₂O)₆]⁺.", "B3LYP-D4": 2.42}]}]}